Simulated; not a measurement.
{"formula": "FeBO3", "space_group": "R-3c", "property": "dielectric response", "method": {"name": "r²SCAN+U (U = 2.5 eV on Fe) finite displacements for the vibrations and the Born charges, by forces and Berry phases, and HSE06 perturbation theory for the electronic permittivity, at 0 K, in its magnetic order", "program": "dft", "known_error": "In our tests of this method on magnetic insulators in which HSE06 gave a value, most of them with a U, the electronic permittivity was typically 5% from the measured one (12 crystals, whose mean errors reached 10%), and the static one typically 7% (15, many measured at room temperature, whose mean errors reached 21%)."}, "notes": ["Perturbation theory here doesn't take r²SCAN with spin, so the electronic permittivity is HSE06's, on the same structure.", "The indices and the reflectance, at normal incidence, hold well below the gap and above the vibrations, and the polarisability is by Clausius and Mossotti's relation. A single permittivity is a mean over directions, and the single index and the reflectance follow from the mean electronic permittivity. The principal indices are listed lowest first, and the birefringence is their spread.", "Tensors have x along a and y in the plane of a and b, and a Born tensor is that of the atom at its site's listed position, with a row for each direction of the field.", "The listed frequencies are harmonic, at Γ and transverse, with each degenerate set given once. Stability away from Γ wasn't calculated.", "The remaining notes are on the crystal's structure and ground state.", "In our tests on oxides, the gap in r²SCAN with a U missed measured ones by 0.5 eV on average, and was about as often too wide as too narrow.", "r²SCAN+U can choose the wrong magnetic order, or give one to a crystal that really has none."], "values": {"static_permittivity": 13.9, "electronic_permittivity": 4.42, "ionic_permittivity": 9.44, "refractive_index": 2.1, "principal_refractive_indices": [2.057, 2.126, 2.126], "birefringence": 0.069, "reflectance_below_the_gap": 0.126, "electronic_polarisability_Å3_per_formula_unit": 5.73, "static_permittivity_tensor": [[13.4, 0, 0], [0, 13.4, 0], [0, 0, 14.8]], "electronic_permittivity_tensor": [[4.52, 0, 0], [0, 4.52, 0], [0, 0, 4.23]], "born_charges_e": [{"site": "Fe", "mean": 3.98, "tensor": [[3.89, -0.01, 0], [0.01, 3.89, 0], [0, 0, 4.16]]}, {"site": "B", "mean": 2.46, "tensor": [[3.22, 0, 0], [0, 3.22, 0], [0, 0, 0.94]]}, {"site": "O", "mean": -2.15, "tensor": [[-2.8, 0, 0], [0, -1.94, -0.73], [0, -0.67, -1.7]]}], "infrared_active_frequencies_cm-1": [222, 232, 268, 344, 400, 653, 692, 1210], "permittivity_that_each_adds": [1.02, 2.77, 0.69, 3.25, 0.42, 0.17, 0.32, 0.8], "other_optical_frequencies_cm-1": [270, 326, 363, 387, 496, 635, 735, 929, 935, 1227], "highest_polar_longitudinal_frequency_cm-1": 1377}, "measured": ["The measured refractive index is 2.022, for light of 1,150 nm polarised along c, by spectroscopic ellipsometry, on a single crystal (Markovin et al., JETP Letters, 2007).", "The measured refractive index is 2.101, for light of 1,150 nm polarised in the basal plane, by spectroscopic ellipsometry, on a single crystal (Markovin et al., JETP Letters, 2007).", "An index that is measured with visible or near-infrared light lies above its long-wavelength limit, and the more so the nearer the light is to the gap.", "Measured: refractive index 2.1 (calcite type, single crystal, at 525 nm)."], "structure": {"cell": {"a": 4.633, "c": 14.535}, "sites": [["Fe", "6b", 0, 0, 0], ["B", "6a", 0, 0, 0.25], ["O", "18e", 0.2972, 0, 0.25]], "relaxed_in": "r²SCAN+U (U = 2.5 eV on Fe)", "starting_structure": "a measured one from the Crystallography Open Database"}, "ground_state": {"method": "r²SCAN+U", "program": "dft", "energy_above_hull_meV_per_atom": 0, "magnetic_order": "antiferromagnetic"}, "notes_on_the_results": {"notes": ["Of the 9.44 that the ions add to the mean permittivity, 3.25 comes from the vibration at 344 cm⁻¹ (kinetic energy 61% O and 34% Fe), 2.77 from that at 232 cm⁻¹ (49% O and 45% Fe) and 1.02 from that at 222 cm⁻¹ (68% Fe and 30% O). The polar vibrations' mean frequency, weighted by what each adds and taken over inverse squares, is 289 cm⁻¹.", "The lowest optical vibration's kinetic energy is 68% Fe and 30% O, and the highest one's 76% B and 24% O.", "The structure's symmetry forbids piezoelectricity.", "For comparison, the crystal was relaxed again and calculated wholly in PBEsol, with a U of 3.5 eV on Fe. Its volume there is 0.4% smaller. That gives a mean electronic permittivity of 5.85 and a static one of 16.6, with the lowest vibration at 211 cm⁻¹. That relaxation, and any run in PBEsol with phonons or Berry phases, count in this record's times, but not in its values."]}, "run_times": {"this_property": ["r²SCAN+U finite-difference Γ-point phonons with their ground state (10 atoms, 196 k-points, spin-polarised): 89 s on 16 vCPUs (AMD EPYC).", "r²SCAN+U single point with Berry-phase polarisation (10 atoms, 7×7×7 k-mesh, spin-polarised): 28 s on 4 vCPUs (AMD EPYC).", "r²SCAN+U single point with Berry-phase polarisation, 5 runs (10 atoms, 7×7×7 k-mesh, spin-polarised): 25 to 50 s each on 16 vCPUs, summing to 2.7 min.", "HSE06 single point (10 atoms, 4×4×4 k-mesh, spin-polarised): 26 s on 16 vCPUs (Intel Xeon).", "HSE06 DFPT permittivity and Born charges with their ground state (10 atoms, 4×4×4 k-mesh, 4×4×4 k-mesh for the field's response in a reduced basis, 3×3×3 k-mesh for the exact exchange in that response, spin-polarised): 7.1 min on 16 vCPUs (AMD EPYC).", "PBEsol+U single point, 2 runs (10 atoms, spin-polarised): 5 s (100 k-points) and 9 s (448 k-points) on 4 vCPUs (Intel Xeon).", "PBEsol+U relaxation (10 atoms, 100 k-points, spin-polarised, 6 steps): 9 s on 4 vCPUs (Intel Xeon).", "PBEsol+U single point with band energies (10 atoms, 448 k-points, bands at 139 k-points, spin-polarised): 5 s on 16 vCPUs (AMD EPYC).", "PBEsol+U single point with band energies (10 atoms, 448 k-points, bands at 58 k-points, spin-polarised): 21 s on 4 vCPUs (Intel Xeon).", "PBEsol+U DFPT Γ-point phonons, permittivity and Born charges with their ground state (10 atoms, 196 k-points, 256-point k-mesh for the field's response in a reduced basis, spin-polarised): 1.7 min on 16 vCPUs (AMD EPYC).", "Together these used 3.7 vCPU-hours."]}}